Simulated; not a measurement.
{"formula": "Ca2CuSi3", "space_group": "Fmmm", "property": "optical response and colour of a metal", "method": {"name": "r²SCAN", "program": "dft", "known_error": "In our tests on 21 metals, its reflectance near 633 nm missed the measured one by 4 percentage points in the median, but by 19 to 28 in copper, TiN and AuAl₂, and in an earlier test by 38 in VN."}, "notes": ["The spectrum is that of independent particles, without local fields or spin–orbit coupling. The free electrons' damping isn't calculated, but taken as 0.1 eV. The transitions between bands are smeared by 0.1 eV, and their lifetimes, which would smooth peaks and dips, are left out.", "A reflectance is a flat surface's at normal incidence, and the colour is that of its mirror reflection in daylight. They and ε are means over polarisations. The film is free-standing and has that mean ε, and the sunlight is AM1.5G. The sphere is far smaller than the wavelength, and a value for a range is a mean over photon energy.", "The lowest plasmon is taken as the first energy at which ε₁ rises through zero with an ε₂ under 2, or under 5 if that zero is sharp. The strongest peak of energy loss can lie far higher. Over 8 eV ε₁ often grazes zero, so the plasmon can be many eV wide, and another zero could have counted. Its energy hasn't been tested against measurement."], "structure": {"cell": {"a": 8.027, "b": 8.687, "c": 13.907}, "sites": [["Ca", "8f", 0.25, 0.25, 0.25], ["Ca", "8h", 0, 0.2458, 0], ["Cu", "8i", 0, 0, 0.3332], ["Si", "8i", 0, 0, 0.1683], ["Si", "16n", 0.2461, 0, 0.4159]], "relaxed_in": "r²SCAN", "starting_structure": "a calculated one, made by putting other elements into a structure from the Materials Project or the Crystallography Open Database and relaxing it with the learned potential PET-OMat"}, "values": {"unscreened_plasma_energy_of_free_electrons_eV": 2.04, "least_unscreened_plasma_energy_over_polarisations_eV": 1.6, "polarisation_of_plasmon_and_onset": "along a", "lowest_plasmon_eV": 14.17, "interband_onset_eV": null, "reflectance_percent": {"450 nm": 43, "550 nm": 42, "633 nm": 41, "650 nm": 40}, "permittivity_at_633_nm": {"ε1": 14, "ε2": 14}, "interband_ε2": {"0.5 eV": 14, "0.75 eV": 19, "1 eV": 16, "1.25 eV": 9.3, "1.5 eV": 7.9, "2 eV": 15, "3 eV": 12, "5 eV": 7.3}, "colour_CIELAB": {"L*": 71, "a*": -1, "b*": -1, "C*": 2}, "sunlight_absorbed_by_an_opaque_piece_percent": 58, "daylight_through_a_10_nm_film_percent": 27, "width_of_hyperbolic_range_eV": 0.0, "absorption_of_a_small_sphere_in_water_um2_per_um3": {"400 to 700 nm": 11, "700 to 1350 nm": 6.1}, "mean_interband_ε2_from_800_to_2500_nm": 14}, "ground_state": {"method": "r²SCAN", "program": "dft", "energy_above_hull_meV_per_atom": 0, "magnetic_order": "none"}, "notes_on_the_results": {"notes": ["The free electrons' plasma energy is 2.04 eV (2.3 along a, 1.6 along b and 2.1 along c). The plasmon is given for light polarised along a, where the crystal conducts best. That polarisation's ε₁ first rises through zero at 0.45 eV, but with an ε₂ of 16 that is too damped to count as a plasmon. The lowest zero that is sharp, or has little loss, is the plasmon at 14.17 eV.", "Up to 8 eV, the mean ε₂ of the transitions between bands has local peaks of 24 at 0.8 eV, 16 at 2.4 eV and 16 at 3.6 eV. For light polarised along a, the ε₂ of the transitions between bands is already over 1 at 0.3 eV, the lowest energy that is looked at, so no onset is given. A clear window, in which it stays under 1 just above the plasmon, is looked for only where the plasmon lies under 5 eV.", "At 633 nm, by axis, ε is 16 + 18i along a, 6.0 + 5.3i along b and 18 + 18i along c. Depending on the polarisation, it reflects 47% along a, 26% along b and 48% along c, a contrast of 22 points.", "Between 0.5 and 5 eV, a small sphere of it in water absorbs with its most prominent peak at 1.24 eV, where its cross-section for each volume is 7.0 μm² per μm³ and ε is 0.85 + 9.3i for the polarisation that absorbs most. By 5 eV that cross-section has risen further, to 65. The sphere's plasmon needs ε₁ near −3.5 and a small ε₂.", "From 3.58 eV to 6.04 eV, ε₁ is negative for one polarisation and positive for another, and that is the widest of several such stretches. But to count as hyperbolic it has to be larger in size than ε₂ in both, and no such range is 0.05 eV wide. Within that stretch it comes nearest at 4.12 eV, where ε is −4.9 + 12i along a, 4.0 + 8.9i along b and −4.5 + 12i along c."]}, "run_times": {"this_property": ["r²SCAN single point with independent-particle optics (12 atoms, 256 k-points, 90 empty bands, k·p interpolation between the k-points): 30 min on 4 vCPUs (AMD EPYC)."]}}